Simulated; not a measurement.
{"subject": "a clean grain boundary", "material": "Rh (fcc)", "boundary": "Σ5 (740)/(810)[001] asymmetric tilt boundary", "method": "Plane-wave PAW DFT in our DFT code, at 0 K, without vibrations or spin–orbit coupling. The cell is a periodic bicrystal of 107 atoms, with two equivalent boundaries about 13 Å apart. r²SCAN relaxed its atoms (to 0.01 eV/Å, from a shaken start in place of the program's test for saddles) and its third vector, with the other two held at r²SCAN's bulk lattice. The boundary's energy is the bicrystal's excess over the perfect crystal, on the same k-points in the plane. The work of separation is the energy to part one boundary into two faces in the same repeat, so it has no plastic work and no larger reconstruction. The faces are as the cut leaves them, and may keep part of the boundary. r²SCAN relaxed the faces on a coarser mesh, and their energy is on the bicrystal's. The values in PBEsol and RPBE are single points on r²SCAN's structures, scaled evenly to each method's own bulk volume. The bicrystal's mesh has 64 k-points, a Gaussian smearing of 0.15 eV is extrapolated to none, and the smooth cutoff's middle is 450 eV in r²SCAN, 450 eV in PBEsol and 450 eV in RPBE. The search for lower electronic states was on for these energies.", "search": "Potentials only proposed the structures. 2,266 trials, many with annealing, varied the grains' slide and the boundary's number of atoms, in repeats of up to 2 coincidence cells. Most ran on the learned potential NEP89, and the learned potential PET-MAD ranked the best. The first two searches, which were independent, ended on the same energy. r²SCAN relaxed 4 candidates, and this is the lowest that ended soundly, or the simplest within 0.003 J/m² plus 0.7% of it. The cut is the weakest that the potential found among 98 flat and wavy ones, with the two weakest compared in r²SCAN.", "lab_check": "This sort missed its lab check, of clean boundaries in metals. The median of three of our higher-energy boundaries stood for a polycrystal. The energies were measured hot, and ours are at 0 K. Works of separation are unchecked.", "our_tests": "These are of samples from all our crystals. Of 62 boundaries searched again, about three times as long and from other seeds, 4 fell by 3 to 5% in energy and no other by over 1%. In 30, grains 1.7 times as thick changed the energy by 1.3% on average (at most 6.5%), and the excess volume by 0.03 Å (10% of its mean). Relaxing 13 again, with no symmetry and the program's own tolerances and test for saddles, left 12 within 0.5%, while one grain of the other transformed. On six, VASP's r²SCAN was within 3% of our DFT code's in the work of separation, and in the energy within 4%, or 0.003 J/m² for a twin of 0.02.", "geometry": {"disorientation_deg": 36.9, "lower_grain's_directions": {"x": "[001]", "y": "[4-70]"}, "r²SCAN_lattice_constants_A": [3.801, 3.801, 3.801], "in_series": ["the misorientation of the (310) twin, on other planes through [001], at 11.3° (the plane's inclination to (310))"]}, "boundary_energy_J_m2": {"r²SCAN": 1.558, "PBEsol": 1.732, "RPBE": 1.402}, "work_of_separation_J_m2": {"r²SCAN": 3.95, "PBEsol": 4.24, "RPBE": 3.09}, "agreement": "The methods agree on the sign of the boundary's energy, and span 21% of r²SCAN's value. The methods agree on the sign of the work of separation, and span 29% of r²SCAN's value.", "r²SCAN_plain_faces": {"about": "r²SCAN relaxed the perfect crystal's slab, 14 Å thick or more and in its smallest repeat, at the flat cut on this plane that the potential found weakest. Where the grains' planes differ, it's the mean of their two slabs. The work to those faces is the work of that cleaving less the boundary's energy.", "work_of_cleaving_the_perfect_crystal_J_m2": 5.52, "work_of_separation_to_those_faces_J_m2": 3.96}, "r²SCAN_form": {"about": "A bond joins atoms within 3.24 Å. An atom is disturbed if its nearest shells, of twelve or more atoms, lie, as a root mean square, over a tenth of the shortest bond from their places in either grain. A hole's radius is the distance from its middle to the nearest nucleus. Counts are for one boundary.", "excess_volume_A3_per_A2": 0.35, "repeat_in_coincidence_cells": 1, "repeat's_area_A2": 58.2, "the_boundary's_plane_is": "no mirror or glide plane", "disturbed_atoms_per_nm2": 32.6, "net_bonds_missing_per_nm2": 27.5, "bonds_cut_in_separation_per_nm2": 32.6, "shortest_distances_A": {"bicrystal": {"Rh–Rh": 2.38}, "bulk": {"Rh–Rh": 2.69}}, "roomiest_hole's_radius_A": {"bicrystal": 2.19, "bulk": 1.9}}, "r²SCAN_sites": {"about": "The 12 most disturbed of the boundary's unlike sites, and then the bulk's.", "columns": ["element", "height_over_the_boundary_A", "in_each_repeat", "bonds", "shortest_bond_A", "mean_bond_A", "voronoi_volume_A3", "bader_charge_e"], "rows": [["Rh", 0.45, 1, 10, 2.47, 2.68, 14.4, -0.05], ["Rh", -0.7, 1, 10, 2.49, 2.6, 13.4, -0.04], ["Rh", -0.13, 1, 11, 2.45, 2.73, 14.4, -0.04], ["Rh", -1.3, 1, 10, 2.47, 2.67, 14.6, -0.04], ["Rh", 1.55, 1, 10, 2.38, 2.69, 14.6, -0.03], ["Rh", -0.82, 1, 8, 2.38, 2.6, 15.6, 0.0], ["Rh", 0.97, 1, 10, 2.47, 2.61, 13.8, 0.0], ["Rh", 0.47, 1, 10, 2.68, 2.73, 16.2, 0.02], ["Rh", 0.99, 1, 11, 2.65, 2.81, 16.7, 0.02], ["Rh", 1.6, 1, 10, 2.69, 2.72, 16.1, 0.01], ["Rh", -0.93, 1, 10, 2.68, 2.71, 15.8, 0.01], ["Rh", 2.09, 1, 10, 2.45, 2.62, 14.0, 0.0], ["Rh", "bulk", null, 12, 2.69, 2.69, 13.7, 0.0]]}, "r²SCAN_other_forms": [{"repeat_in_coincidence_cells": 2, "boundary_energy_J_m2": 1.573, "excess_volume_A3_per_A2": 0.33}, {"repeat_in_coincidence_cells": 2, "boundary_energy_J_m2": 1.644, "excess_volume_A3_per_A2": 0.31}], "r²SCAN_structure": {"about": "The relaxed bicrystal, in Cartesian Å. One boundary lies at z = 12.96, and the other at about 0.", "cell": [[3.801, 0.0, 0.0], [1.9, 15.321, 0.0], [-1.9, -6.589, 25.915]], "atoms": ["Rh 1.90 1.84 0.04", "Rh 3.80 8.49 0.61", "Rh 1.90 4.37 0.73", "Rh 0.00 0.08 0.84", "Rh 3.80 11.30 1.22", "Rh 1.90 6.91 1.23", "Rh 3.80 2.72 1.59", "Rh 3.80 13.81 1.92", "Rh 1.90 9.58 2.08", "Rh 3.80 5.29 2.26", "Rh 1.90 1.07 2.53", "Rh 1.90 12.15 2.78", "Rh 3.80 7.87 3.05", "Rh 1.90 3.65 3.28", "Rh 0.00 -0.59 3.50", "Rh 3.80 10.48 3.74", "Rh 1.90 6.23 3.94", "Rh 3.80 2.01 4.20", "Rh 3.80 13.07 4.45", "Rh 1.90 8.82 4.66", "Rh 3.80 4.60 4.90", "Rh 1.90 0.35 5.13", "Rh 1.90 11.43 5.39", "Rh 3.80 7.18 5.63", "Rh 1.90 2.94 5.84", "Rh 0.00 -1.30 6.09", "Rh 3.80 9.78 6.32", "Rh 1.90 5.54 6.55", "Rh 0.00 1.30 6.78", "Rh 3.80 12.38 7.02", "Rh 1.90 8.14 7.24", "Rh 3.80 3.89 7.48", "Rh 1.90 -0.35 7.74", "Rh 1.90 10.73 7.97", "Rh 3.80 6.50 8.21", "Rh 1.90 2.25 8.41", "Rh 0.00 -2.01 8.67", "Rh 3.80 9.09 8.93", "Rh 1.90 4.84 9.13", "Rh 0.00 0.59 9.37", "Rh 3.80 11.68 9.59", "Rh 1.90 7.45 9.82", "Rh 0.00 3.17 10.08", "Rh 1.90 -1.07 10.34", "Rh 1.90 10.03 10.61", "Rh 3.80 5.74 10.79", "Rh 1.90 1.51 10.95", "Rh 0.00 -2.72 11.28", "Rh 3.80 8.41 11.64", "Rh 1.90 4.02 11.65", "Rh 0.00 -0.08 12.03", "Rh 3.80 10.95 12.14", "Rh 1.90 6.83 12.26", "Rh 1.90 -1.84 12.83", "Rh 1.90 1.22 13.40", "Rh 0.00 3.15 13.43", "Rh 1.90 4.98 13.93", "Rh 1.90 8.87 13.95", "Rh 3.80 6.91 13.98", "Rh 3.80 10.74 14.51", "Rh 0.00 -2.64 14.56", "Rh 1.90 -0.79 15.04", "Rh 0.00 1.05 15.17", "Rh 1.90 2.89 15.41", "Rh 0.00 4.80 15.67", "Rh 1.90 6.76 15.85", "Rh 3.80 8.62 16.01", "Rh 1.90 10.51 16.26", "Rh 1.90 -2.94 16.54", "Rh 0.00 -1.05 16.83", "Rh 1.90 0.83 17.11", "Rh 0.00 2.70 17.31", "Rh 1.90 4.60 17.50", "Rh 3.80 6.50 17.72", "Rh 1.90 8.40 17.93", "Rh 3.80 10.26 18.17", "Rh 0.00 -3.18 18.45", "Rh 1.90 -1.31 18.70", "Rh 0.00 0.58 18.97", "Rh 1.90 2.48 19.19", "Rh 0.00 4.37 19.39", "Rh 1.90 6.25 19.59", "Rh 3.80 8.15 19.81", "Rh 1.90 10.04 20.09", "Rh 1.90 -3.41 20.33", "Rh 0.00 -1.53 20.62", "Rh 1.90 0.33 20.86", "Rh 0.00 2.23 21.06", "Rh 1.90 4.13 21.29", "Rh 0.00 6.03 21.47", "Rh 1.90 7.90 21.67", "Rh 1.90 -5.54 21.95", "Rh 0.00 -3.65 22.25", "Rh 1.90 -1.78 22.53", "Rh 0.00 0.11 22.78", "Rh 1.90 1.98 22.94", "Rh 0.00 3.93 23.11", "Rh 1.90 5.85 23.37", "Rh 0.00 7.68 23.61", "Rh 0.00 -5.80 23.74", "Rh 1.90 -3.95 24.22", "Rh 0.00 -2.01 24.27", "Rh 0.00 1.82 24.80", "Rh 1.90 -0.14 24.83", "Rh 1.90 3.75 24.86", "Rh 0.00 5.58 25.36", "Rh 1.90 7.51 25.38"]}, "notes_on_the_results": {"doubts": ["In r²SCAN the cleaved cell is spin-polarised."]}, "run_times": ["search for the boundary's low forms, on the learned potential NEP89 (in LAMMPS) and the learned potential PET-MAD, 2 runs: 1,155 to 1,284 s each on 16 vCPUs (AMD EPYC, Intel Xeon).", "r²SCAN relaxation of the bulk, in our DFT code (1 atoms): 15 s on 16 vCPUs (AMD EPYC).", "r²SCAN relaxation of one form of the boundary, with single points of it and of the perfect crystal, in our DFT code, 3 runs (208 to 212 atoms): 920 to 1,113 s each on 32 vCPUs (AMD EPYC, Intel Xeon).", "r²SCAN relaxation of one form of the boundary, with single points of it and of the perfect crystal, in our DFT code (107 atoms): 2,210 s on 16 vCPUs (Intel Xeon).", "r²SCAN single points of the bicrystal and the perfect crystal, in our DFT code, 2 runs (107 to 208 atoms): 3,764 to 4,246 s each on 32 vCPUs (AMD EPYC).", "search for the weakest cut, on the learned potential PET-MAD (107 atoms): 176 s on 16 vCPUs (AMD EPYC).", "r²SCAN relaxation and single point of the cleaved cell, in our DFT code, 2 runs (107 atoms): 5,068 to 11,182 s each on 32 vCPUs (AMD EPYC, Intel Xeon).", "PBEsol relaxation of the bulk, in our DFT code (1 atoms): 12 s on 16 vCPUs (AMD EPYC).", "PBEsol single points of the bicrystal and the perfect crystal, in our DFT code, in which at least one calculation stopped for want of memory: 353 s on 16 vCPUs (AMD EPYC).", "PBEsol single points of the bicrystal and the perfect crystal, in our DFT code (107 atoms): 1,122 s on 32 vCPUs (AMD EPYC).", "PBEsol single point of the cleaved cell, in our DFT code (107 atoms): 489 s on 32 vCPUs (AMD EPYC).", "RPBE relaxation of the bulk, in our DFT code (1 atoms): 13 s on 16 vCPUs (AMD EPYC).", "RPBE single points of the bicrystal and the perfect crystal, in our DFT code, in which at least one calculation stopped for want of memory: 456 s on 16 vCPUs (AMD EPYC).", "RPBE single points of the bicrystal and the perfect crystal, in our DFT code (107 atoms): 2,070 s on 32 vCPUs (Intel Xeon).", "RPBE single point of the cleaved cell, in our DFT code (107 atoms): 718 s on 32 vCPUs (AMD EPYC).", "r²SCAN single points of the bicrystal and the perfect crystal, in our DFT code, in which at least one calculation stopped for want of memory: 2,292 s on 32 vCPUs (AMD EPYC).", "r²SCAN single points of the bicrystal and the perfect crystal, in our DFT code (210 atoms): 200 s on one H100.", "search for the perfect crystal's weakest flat cut, on the learned potential PET-MAD (60 atoms): 41 s on 8 vCPUs (AMD EPYC).", "r²SCAN relaxation and single point of the cleaved cell, in our DFT code, 2 runs (60 atoms): 1,985 to 7,951 s each on 16 vCPUs (Intel Xeon)."]}